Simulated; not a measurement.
{"formula": "LaTi4S8", "space_group": "R-3m", "property": "magnetic ground state among collinear orders", "method": {"name": "r²SCAN", "program": "dft", "known_error": "On metals with no moment on V to Ni or in an f shell in our tests, it told rightly whether a magnet has a net moment or is an antiferromagnet in 4 of 7, gave moments to 7 of 18 that have no magnetic order, and made weak magnets' moments several times too large. Its competing phases and elements may have used one too. Put on one zero, their energies agreed within 0.13 meV per atom in nine of ten, but about one magnetic run in fifty ended in another state."}, "notes": ["The moments are spins alone, and a site's is that within a sphere whose radius is about 0.4 of its atom's shortest bond.", "A label such as Ti2 counts that element's sites, in the structure's order.", "The polarisation is averaged over about 0.1 eV."], "caution": "Some of these results are doubtful; see the notes after them.", "structure": {"cell": {"a": 6.908, "c": 20.499}, "sites": [["La", "3a", 0, 0, 0], ["Ti", "3b", 0, 0, 0.5], ["Ti", "9d", 0.5, 0, 0.5], ["S", "6c", 0, 0, 0.2346], ["S", "18h", 0.1635, 0.8365, 0.5702]], "relaxed_in": "r²SCAN", "starting_structure": "a calculated one from the Alexandria database"}, "values": {"magnetic_order": "ferromagnetic", "kind_of_order_is_decided_in_this_method": false, "net_moment_μB_per_formula_unit": 0.21, "magnetisation_T": 0.009, "site_moments_μB": {"Ti2": 0.06}, "spin_polarisation_at_fermi_level_percent": 16, "list_of_orders": [{"order": "parallel spins", "energy_meV_per_magnetic_atom": 0}, {"order": "no moments", "energy_meV_per_magnetic_atom": 6.5}]}, "ground_state": {"method": "r²SCAN", "program": "dft", "energy_above_hull_meV_per_atom": 13}, "notes_on_the_results": {"notes": ["By their coarse meshes of k-points, the list's energies can be several meV off.", "The magnetic order is undecided, since the lowest states are too close to rank with confidence. The values are for one of them. DFT often gives a metal weak moments that the real one lacks, so this one's may not be real.", "This is the lowest state found from seven collinear starts. The list's distances and energies, per magnetic atom, are from rougher runs with fewer k-points, on the structure relaxed from parallel spins. With the full k-points, and relaxed only where that promised a gain, the best other state lies 0.1 meV per magnetic atom higher. The atoms that count as magnetic here are 3/4 of the Ti."]}}